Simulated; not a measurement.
{"formula": "Rb2CoS2", "space_group": "Ibam", "property": "lattice thermal conductivity", "of": {"temperature_K": 600}, "method": {"name": "the phonons' Boltzmann equation with three-phonon, four-phonon and isotope scattering but none by spins, and wave-like tunnelling between branches, on forces from r²SCAN+rVV10", "program": "The DFT code, phono3py 4.13 and FourPhonon 1.3, with our own scripts for the force constants", "known_error": "In our tests near 300 K, some in PBEsol, crystals that were too anharmonic for this method or had imaginary modes came out at 0.3 to 4 times the measured value."}, "notes": ["The crystal is taken as perfectly ordered, and any mixing of its elements on one kind of site, as in a solid solution, would usually lower the conductivity, and greatly if their masses differ widely.", "The forces are those of the antiferromagnetic state that was calculated, at 0 K. Heat that the spins carry is left out, and so is their scattering of phonons. That scattering would lower the lattice's part, above all where the spins are disordered. In our test at 300 K, MnF₂, MnO and MnTe, and NiO and Fe₂O₃ with a U, came out at 0.7 to 1.4 times their measured conductivities, but Cr₂O₃ at 3.4 times.", "Wavevectors q are in the reciprocal axes of the conventional cell. After ≡ comes the shortest equivalent one.", "The remaining notes are on the crystal's structure and ground state.", "Without a U, the gap in r²SCAN+rVV10 of a compound with moments on an open d shell can be several times too narrow.", "r²SCAN+rVV10 can choose the wrong magnetic order, or give one to a crystal that really has none."], "caution": "Some of these results are doubtful; see the notes after them.", "values": {"conductivity_W_per_m_K": null}, "structure": {"cell": {"a": 6.887, "b": 13.056, "c": 6.135}, "sites": [["Rb", "8j", 0.1609, 0.352, 0], ["Co", "4a", 0, 0, 0.25], ["S", "8j", 0.175, 0.0966, 0]], "relaxed_in": "r²SCAN+rVV10", "starting_structure": "a calculated one from the Materials Project"}, "ground_state": {"method": "r²SCAN+rVV10", "program": "dft", "energy_above_hull_meV_per_atom": 0, "magnetic_order": "antiferromagnetic"}, "notes_on_the_results": {"notes": ["The conductivity isn't settled, since in displacements as large as thermal motion's at 600 K the cubic forces are 36.2% of the harmonic ones, and we trust force constants of the lattice at rest only up to 30%. Its phonons' widths are on average 7.1% of their frequencies. The fitted force constants give no imaginary phonon.", "The solution itself came to 0.76 W/(m K), as a mean over directions. That and the figures below may be far off, and count as no values. In our tests, crystals that were too anharmonic mostly came out at 0.4 to 0.9 times their measured conductivities, but CuI at 4 times. The force constants were fitted to the forces in 128 randomly displaced supercells, with Born charges found by perturbation theory with PBEsol+U, on the crystal as relaxed in that, with a U of 3.32 eV on Co.", "By direction, the solution came to 0.67 W/(m K) along a, 0.47 along b and 1.15 along c.", "The heat capacity is 1.48 MJ/(m³ K). In displacements as large as classical thermal motion's, the cubic forces are 36% of the harmonic ones. The strongest bonds set that figure, which says little of a loosely held atom. Over all the modes, most of which carry little heat, the phonons' widths are on average 7.1% of their frequencies. Four-phonon collisions make 17% of the scattering of those that carry the heat.", "Half of the heat is carried by phonons below 33 cm⁻¹, and nine tenths below 96, in a spectrum that reaches 318 and whose widest gap runs from 172 to 249. Half is carried by free paths of over 8.1 nm, in modes that hold 1.2% of the heat capacity. Half is carried by phonons that are faster than 1.8 km/s, and half by those that live longer than 3.6 ps. These medians follow whichever modes still carry the heat, so more scattering can raise them. Those figures are of the mean over directions. In the worst one, half of the heat is carried by modes that hold 0.33% of the heat capacity, and the carriers' velocities have a median component that way of 1.3 km/s, and their lifetimes a median of 4.1 ps. In the best, those are 1.0%, 1.4 km/s and 3.0 ps.", "By frequency, in steps of 20 cm⁻¹ from zero, the shares of the heat are 19, 40, 20, 7, 4, 2, 2 and 2%, with 4% above 160. By branch, counted from the lowest at each wavevector, the first 6 carry 26, 28, 23, 2, 1 and 1%, and the other 24 together 18%.", "These are the 8 modes with the largest shares of the heat on this mesh of 990 wavevectors, each with its number of equivalent wavevectors, its frequency, speed and lifetime, and their joint share: branch 3 at q = (0, 0, 1/11), ×2, 21 cm⁻¹, 4.2 km/s, 14 ps, 2.2%; branch 3 at q = (0, 1/5, 1/11), ×4, 23 cm⁻¹, 3.3 km/s, 12 ps, 2.2%; branch 3 at q = (1/9, 1/5, 1/11), ×8, 30 cm⁻¹, 3.3 km/s, 6.8 ps, 2.2%; branch 3 at q = (1/9, 0, 1/11), ×4, 27 cm⁻¹, 3.8 km/s, 8.1 ps, 1.8%; branch 3 at q = (0, 1/5, 0), ×2, 20 cm⁻¹, 3.8 km/s, 11 ps, 1.4%; branch 3 at q = (1/9, 0, 0), ×2, 19 cm⁻¹, 3.4 km/s, 12 ps, 1.4%; branch 2 at q = (0, 2/5, 1/11), ×4, 22 cm⁻¹, 3.5 km/s, 8.3 ps, 1.3%; branch 3 at q = (1/9, 1/5, 0), ×4, 25 cm⁻¹, 3.2 km/s, 7.4 ps, 1.3%. The modes nearest Γ also stand for the longer waves that the mesh misses, so their shares, and those of the lowest frequencies, depend on the mesh. The four-phonon rates are sampled at random, so the lifetime and share of a mode that is scattered mostly that way can be far off.", "It would be 20% higher without four-phonon scattering, the same with one isotope of each element, and the same by relaxation times, which treat every collision as resisting the flow. Tunnelling between modes gives 20% of it, or 0.15 W/(m K), which is left out of the shares of the heat above. Our own correction for the longest sound waves, which phono3py's mesh samples poorly, gives 8% of the conductivity. In grains of 100 nm, whose walls scatter every phonon, it is 0.68 W/(m K), or 89% as much. That includes 0.15 W/(m K) of tunnelling, which was calculated again with the walls' scattering added to the modes' widths. Of the heat in those grains, tunnelling aside, half is carried below 37 cm⁻¹ and nine tenths below 114, and the lowest three branches carry 74%. With tunnelling, the conductivity within such a grain is 0.59 W/(m K) along a, 0.42 along b and 1.03 along c. Tunnelling isn't calculated again for the mean values without four-phonon scattering and with one isotope of each element, but is held at 0.15 W/(m K).", "By the fitted force constants, the lowest optical mode at Γ is 64 cm⁻¹, moving the atoms mostly along b, with 88% of its kinetic energy on Rb; and the lowest mode of the waves that double the cell, at the zone-boundary point q = (0, 0, 1) ≡ (0, 1, 0), is 16 cm⁻¹, moving the atoms mostly along c, with 54% of its kinetic energy on Rb, 24% on S and 22% on Co. Under 40 cm⁻¹ the fit can be off by tens of cm⁻¹, and can hide a weak instability. A mode can be low because its atoms are heavy, so these shares needn't show which atom is held most loosely.", "At 600 K its phonons are strongly damped. Heat then also shifts their frequencies, which is left out, and can change the value by a third or more.", "A separate calculation of its harmonic spectrum, by frozen waves, found no imaginary mode at its own wavevectors."]}, "run_times": {"this_property": ["Drawing of randomly displaced supercells: 1 s on 4 vCPUs (AMD EPYC).", "r²SCAN+rVV10 single point, 132 runs (spin-polarised): from 9 s (30 atoms, 6 k-points) to 51 s (50 atoms, 12 k-points) on 16 vCPUs (AMD EPYC), summing to 53 min.", "PBEsol+U single point, 5 runs (10 atoms, spin-polarised): from 8 s (32 k-points) to 20 s (147 k-points) on 4 vCPUs (AMD EPYC), summing to 55 s.", "PBEsol+U search for the lowest filling of the orbitals, 2 runs (10 atoms, 16 k-points, spin-polarised, light settings): 7 to 16 s each on 4 vCPUs (AMD EPYC).", "PBEsol+U relaxation (10 atoms, 32 k-points, spin-polarised, 4 steps): 17 s on 4 vCPUs (AMD EPYC).", "PBEsol+U single point with band energies, 2 runs (10 atoms, 147 k-points, spin-polarised): 13 s (bands at 62 k-points) and 18 s (bands at 65 k-points) on 16 vCPUs (AMD EPYC).", "PBEsol+U single point with band energies (10 atoms, 147 k-points, bands at 30 k-points, spin-polarised): 46 s on 4 vCPUs (AMD EPYC).", "PBEsol+U DFPT permittivity and Born charges with their ground state (10 atoms, 48 k-points, further k-points of its own for the field's response, spin-polarised): 42 s on 16 vCPUs (AMD EPYC).", "phono3py and FourPhonon, phonon Boltzmann transport with three-phonon scattering and randomly sampled four-phonon processes, after a fit of force constants to given forces (10 atoms, 990 three-phonon q-points): 4.0 min on 16 vCPUs (AMD EPYC).", "Together these used 16 vCPU-hours."]}}